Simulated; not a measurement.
{"formula": "In2SnTe4", "space_group": "I-4", "property": "spin–orbit splittings at the band edges", "method": {"name": "r²SCAN with spin–orbit coupling", "program": "dft", "known_error": "In our tests on 11 semiconductors with no atom heavier than tellurium, r²SCAN's split-off energies were typically 5% under the measured ones (in Carrier and Wei, arXiv:cond-mat/0403409), while its gaps are usually too narrow, and its spin splittings have had only one test against measurement (Sakano et al., arXiv:1205.3005)."}, "notes": ["The bands, and so the gap, were made self-consistent with spin–orbit coupling, with no atom moved.", "Coordinates of k are in the reciprocal axes of the conventional cell."], "caution": "The crystal's structure or ground state is in some doubt; see the notes after the results.", "values": {"r²SCAN_gap_without_the_coupling_eV": 0.47, "r²SCAN_gap_with_the_coupling_eV": 0.43, "valence_top_at": "near k = (0.6, 0.02, 0)", "conduction_bottom_at": "near k = (0.02, 0.02, 1)", "valence_spin_splitting_meV": 140, "conduction_spin_splitting_meV": 20, "conduction_spin_splitting_coefficient_α_eV_Å": 0.39}, "structure": {"cell": {"a": 7.308, "c": 9.256}, "sites": [["In", "2a", 0, 0, 0], ["In", "2c", 0, 0.5, 0.25], ["Sn", "2b", 0, 0, 0.5], ["Te", "8g", 0.2224, 0.2401, 0.8422]], "relaxed_in": "r²SCAN+rVV10", "starting_structure": "a calculated one from the Open Quantum Materials Database"}, "ground_state": {"method": "r²SCAN+rVV10", "program": "dft", "energy_above_hull_meV_per_atom": 94, "magnetic_order": "none"}, "notes_on_the_results": {"notes": ["Without the coupling, neither edge is a threefold level that lies clear of the other bands, so no split-off energy is given.", "Spins at the valence edge: the band's two branches lie 137 meV apart. The edge is a valley away from the k-points at which time reversal makes them meet, so it has no linear coefficient. Of such points the band comes nearest to the edge at the zone-boundary point k = (0.5, 0, 0.5), 36 meV lower, near which its branches part by 2αk, with α of 0.46 eV Å roughly along [3 1 0], 0.17 roughly along [0 3 −2], and next to nothing at right angles to both.", "Spins at the conduction edge: the band's two branches lie 20 meV apart. The edge lies 0.025 Å⁻¹ from the zone-boundary point k = (0, 0, 1), where time reversal makes them meet, and 3.7 meV lower than the band there. Near that point they part by 2αk, with a linear coefficient α of 0.39 eV Å across [0 0 1] and next to nothing along it. The spins turn the opposite way to k as k goes round the point, in Dresselhaus's pattern. Their component along any one axis makes up at most 50% of their squared length, with each direction of k weighted by its splitting squared. Rashba's pattern makes up 0% of the spins' squared length, with the same weights.", "The remaining notes are on the crystal's structure and ground state.", "The crystal's relaxation moved far from the starting structure.", "In r²SCAN+rVV10, a gap as narrow as this crystal's is often half the real one, or less."]}, "run_times": {"this_property": ["r²SCAN single point, 2 runs (7 atoms): 7 s (4×4×4 k-mesh) and 10 s (144 k-points) on 4 vCPUs (AMD EPYC).", "r²SCAN single point with band energies, 2 runs (7 atoms, 108 k-points): 13 s (bands at 10 k-points) and 25 s (bands at 78 k-points) on 4 vCPUs (AMD EPYC).", "r²SCAN+SOC single point with band energies (7 atoms, 4×4×4 k-mesh, with a search for the band edges over many further k-points): 26 s on 16 vCPUs (AMD EPYC).", "Together these used 11 vCPU-minutes."]}}